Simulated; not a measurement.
{"formula": "Cs2HgSn3Se8", "space_group": "P2_12_12_1", "property": "relaxed structure and ground state", "method": {"name": "revPBE+D3", "program": "dft", "in_general": "The crystal is relaxed with density functional theory in a plane-wave PAW code, using revPBE+D3, with spin. That is revPBE, a GGA functional, with the D3(BJ) correction for dispersion forces. DFT starts from a learned potential's guess (PET-MAD or PET-OMat) where that lies near the starting structure, and from the starting structure too where the guess goes far. A few collinear magnetic orders are tried wherever a moment survives, and the relaxation keeps the starting symmetry unless such an order lowers it. All this is at 0 K, for perfectly ordered crystals, without zero-point energy, spin–orbit coupling or a Hubbard U."}, "values": {"volume_Å3_per_atom": 32.66, "density_g_per_cm3": 5.28, "formation_energy_eV_per_atom": -0.56, "band_gap_eV": 0.98, "least_direct_gap_eV": 0.99, "magnetic_order": "none"}, "structure": {"cell": {"a": 7.926, "b": 12.472, "c": 18.501}, "sites": [["Cs", "4a", 0.238, 0.1797, 0.1588], ["Cs", "4a", 0.2504, 0.1182, 0.548], ["Hg", "4a", 0.015, 0.9959, 0.346], ["Sn", "4a", 0.0071, 0.4804, 0.6533], ["Sn", "4a", 0.2314, 0.417, 0.9829], ["Sn", "4a", 0.2432, 0.4397, 0.3239], ["Se", "4a", 0.01, 0.1231, 0.9499], ["Se", "4a", 0.0198, 0.1145, 0.7386], ["Se", "4a", 0.0277, 0.8695, 0.2276], ["Se", "4a", 0.0406, 0.8603, 0.458], ["Se", "4a", 0.2365, 0.6369, 0.1618], ["Se", "4a", 0.2321, 0.6218, 0.9581], ["Se", "4a", 0.2408, 0.8544, 0.8518], ["Se", "4a", 0.2487, 0.645, 0.3495]], "relaxed_in": "revPBE+D3", "starting_structure": "a measured one from the Crystallography Open Database", "before_relaxation": {"space_group": "P2_12_12_1", "cell": {"a": 7.92, "b": 12.666, "c": 18.538}, "sites": [["Cs", "4a", 0.2402, 0.1832, 0.1584], ["Cs", "4a", 0.2488, 0.1242, 0.5498], ["Hg", "4a", 0.0189, 0.9973, 0.3472], ["Sn", "4a", 0.01, 0.4798, 0.6531], ["Sn", "4a", 0.2326, 0.4255, 0.9847], ["Sn", "4a", 0.2382, 0.4464, 0.3223], ["Se", "4a", 0.0059, 0.1164, 0.9496], ["Se", "4a", 0.0127, 0.1059, 0.7381], ["Se", "4a", 0.027, 0.8781, 0.2291], ["Se", "4a", 0.0354, 0.8682, 0.4592], ["Se", "4a", 0.2345, 0.6315, 0.1593], ["Se", "4a", 0.2362, 0.6218, 0.9526], ["Se", "4a", 0.2376, 0.8602, 0.8518], ["Se", "4a", 0.2431, 0.6429, 0.3557]]}}, "measured": ["Measured at an unlisted temperature: a = 7.920 Å, b = 12.666 Å and c = 18.538 Å (Morris et al., Chemistry of Materials, 2013; COD 4001815). The relaxed volume is 1.6% smaller. In the measured cell, the relaxed fractional coordinates put every atom within 0.13 Å of its measured place."], "notes_on_the_results": {"notes": ["Relaxed Cs₂HgSn₃Se₈: space group P2_12_12_1, 56 atoms in the primitive cell, 32.66 Å³ per atom, 5.28 g/cm³", "Neighbours: Cs1 has 11 Se at 3.60 to 4.40 Å, 1 Cs at 4.24 Å and 3 Sn (1 at 4.40, 1 at 4.46 and 1 at 4.54 Å) [1 more Se at 5.04 Å]. Cs2 has 9 Se at 3.65 to 4.10 Å. Hg has 4 Se at 2.66 to 2.70 Å [HgSe₄ tetrahedron, angles 95 to 121°]. Sn1, Sn2 and Sn3 have 4 Se at 2.51 to 2.62 Å [SnSe₄ tetrahedron, angles 97 to 119°]. Se1, Se2 and Se6 have 2 Sn at 2.57 to 2.62 Å (83 to 100° apart) and 3 Cs at 3.65 to 4.40 Å. Se3 has 1 Sn at 2.51 Å, 1 Hg at 2.70 Å (Sn–Se–Hg 94°) and 3 Cs (1 at 3.76, 1 at 3.80 and 1 at 4.40 Å). Se4 has 1 Sn at 2.52 Å, 1 Hg at 2.68 Å (Sn–Se–Hg 95°) and 3 Cs (1 at 3.82, 1 at 3.98 and 1 at 4.14 Å). Se5 has 1 Sn at 2.51 Å, 1 Hg at 2.66 Å (Sn–Se–Hg 103°) and 1 Cs at 3.71 Å. Se7 has 1 Sn at 2.52 Å, 1 Hg at 2.69 Å (Sn–Se–Hg 97°) and 2 Cs at 3.60 and 3.65 Å. Se8 has 2 Sn at 2.59 and 2.60 Å (83° apart) and 2 Cs at 3.89 and 4.09 Å. The shortest Sn–Sn distance is 3.45 Å and Hg–Sn 3.82 Å.", "Formation energy: −0.560 eV per atom, from bcc Cs (space group Im-3m), bcc Hg (space group Im-3m; revPBE+D3 puts this form 12 meV per atom lower than α-Hg), white Sn (space group I4_1/amd; revPBE+D3 puts this form 96 meV per atom lower than grey Sn) and trigonal Se (space group P3_121).", "Magnetism: no moments survive from a start with parallel spins.", "Band gap (revPBE+D3): 0.98 eV, indirect, from a point near k = (0, 0.31, 0) to Γ. At their nearest, the two edges' k-points lie 0.15 Å⁻¹ apart. The least direct gap is 0.99 eV, at Γ. Here k is in the reciprocal axes of the conventional cell."]}, "run_times": {"this_calculation": ["The learned potential PET-MAD, first guess at the structure, which DFT may not use (56 atoms): 12 s on 4 vCPUs (AMD EPYC).", "revPBE+D3 single point, 3 runs (56 atoms): from 76 s (6 k-points, spin-polarised) to 83 s (24 k-points) on 16 vCPUs, summing to 4.0 min.", "revPBE+D3 relaxation, 2 runs (56 atoms): 55 s (12 k-points, 4 steps) and 69 s (6 k-points, 7 steps) on 16 vCPUs (AMD EPYC).", "revPBE+D3 single point with band energies, 2 runs (56 atoms, 12 k-points): 92 s (bands at 18 k-points) and 2.7 min (bands at 40 k-points) on 16 vCPUs (AMD EPYC).", "s-dftd3, D3 dispersion energies at several volumes (56 atoms): 1 s on 4 vCPUs (Intel Xeon).", "Together these used 2.8 vCPU-hours."]}}